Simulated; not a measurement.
{"material": "P6/mmm YSi₂(10-10) on P6₃/mmc Co(10-10)", "family": "joints between two conductors", "design": {"substrate": "Co", "film": "YSi2 P6/mmm", "fit": 1}, "method": "One abrupt interface between two stoichiometric slabs in vacuum, at 0 K, with the film strained to the substrate. Indices are on the axes of each space group's standard setting. Each crystal was relaxed beforehand in r²SCAN+rVV10 in VASP. The learned potential PET-MAD ranked its faces and endings, and with D3 chose the arrangement, and but for magnetic metals and some other magnets set the film's thinning and inner displacements and each slab's far face, which DFT holds as they are. r²SCAN+rVV10 in our DFT code (PAW, 480 eV, dipole correction) relaxed up to 6 Å on each side of the interface, and the same atoms of each slab alone, for up to three pairs of endings. The values are those of the pair with the highest work of separation less the cost of its two cuts, which is the potential's less what the bare slabs gain in DFT.", "check_against_measurements": {"summary": "The works were compared with published values for 30 pairs. The 6 pairs of solid elements, whose values rest on estimated surface energies, were 0.27 J/m² off (root mean square), but the 24 of a metal on a carbide, nitride or boride, mostly measured as liquid drops and then raised by 28% (the median by which the solid metals' calculated surface energies exceed their liquids' measured surface tensions), were 1.3 J/m² too high on average, and their differences hardly beat predicting none (1.15 against 1.26 J/m²). The work functions of 41 faces, nearly all of elements, were 0.31 eV off, and 0.11 eV too low on average. Works between other compounds, and the distance, are unchecked. About a fifth of the library was added after this comparison: most of its magnets, ordered alloys and semimetals, every crystal of over 24 atoms, and those with Pr, Nd or a noble gas.", "properties": {"work of separation": {"bar": "missed, with an error in a change of 1.18 J/m², against a bar of 0.45 and 1.44 for predicting no change", "least_change_taken_as_resolved": "1.45 J/m²"}, "contact potential": {"bar": "missed, with an error in a change of 0.41 eV, against a bar of 0.30 and 0.82 for predicting no change", "least_change_taken_as_resolved": "0.45 eV"}}}, "warnings": ["Nothing tests how far the two crystals would react in time, or whether this interface could be grown. Other faces, endings or oxygen contents can give very different values."], "substrate": {"formula": "Co", "space_group": "P6_3/mmc", "lattice_lengths_A": [2.466, 2.466, 4.003], "face": "(10-10)", "cells_in_the_ending": 1, "outer_planes_before_relaxing": "Co, Co at 0.7 Å, Co at 2.1 Å, Co at 2.8 Å", "bare_work_function_eV": 4.83}, "film": {"formula": "YSi2", "space_group": "P6/mmm", "lattice_lengths_A": [4.067, 4.067, 3.975], "face": "(10-10)", "cells_in_the_ending": 1, "outer_planes_before_relaxing": "Si, Y at 1.2 Å, Si at 2.3 Å", "on_the_relaxed_bare_face": "each element's outermost atom lies at a depth of 0.0 Å for Si and 1.1 Å for Y", "note": "The lattice lengths are the unstrained crystal's, and the bare levels the strained film's.", "bare_work_function_eV": 4.63}, "fit": "3 cells of YSi₂(10-10) on 5 of Co(10-10), with [0001] along [0001], in 49.4 Å² and 96 atoms; the film is strained by +1.1% and +0.7% in the plane and −0.8% along its normal", "values": {"work_of_separation_J_per_m2": 3.45, "shortest_distance_across_A": 2.24, "contact_potential_eV": -0.2}, "standard_errors": {}, "definitions": {"work_of_separation_J_per_m2": "The energy to part the interface into two relaxed slabs, with the film still strained.", "shortest_distance_across_A": "The shortest distance between an atom of the substrate and one of the film.", "contact_potential_eV": "The film's work function less the substrate's, on the bare faces that join."}, "search": ["the learned potential PET-MAD, with D3's dispersion, relaxed 32 placings, and has a work of separation of 4.41 J/m² for this one", "Co ends, before relaxing and in one cell of its face, in Co, Co at 0.7 Å, Co at 2.1 Å, Co at 2.8 Å", "YSi₂ ends, before relaxing and in one cell of its face, in Si, Y at 1.2 Å, Si at 2.3 Å", "the potential has no spin, and was given Ni in place of Co", "in the search, ferromagnetic Co kept its bulk's structure throughout"], "other_endings": [], "bonding": "shortest distance across 2.24 Å (Si–Co, the film's atom first); contacts within 1.17 times their covalent radii and 0.7 Å of both atoms' shortest: Si–Co 24.3 per nm² at 2.24–2.54 Å, Y–Co 8.1 per nm² at 2.84–2.94 Å", "structure": {"cell_A": [[0.0, 4.003, 0.0], [-12.331, 0.0, 0.0], [0.0, 0.0, 38.4]], "symbols": "Co Co Co Co Co Co Co Co Co Co Co Co Co Co Co Co Co Co Co Co Co Co Co Co Co Co Co Co Co Co Co Co Co Co Co Co Co Co Co Co Co Co Co Co Co Co Co Co Co Co Co Co Co Co Co Co Co Co Co Co Si Y Si Si Y Si Si Y Si Si Y Si Si Y Si Si Y Si Si Y Si Si Y Si Si Y Si Si Y Si Si Y Si Si Y Si", "substrate_atoms": 60, "positions_from_the_learned_potential_A": [[-8.63, 3.0, 6.52], [-9.86, 1.0, 7.23], [-7.4, 3.0, 8.65], [-8.63, 1.0, 9.37], [-8.63, 3.0, 10.79], [-9.86, 1.0, 11.5], [-7.4, 3.0, 12.93], [-8.63, 1.0, 13.64], [-8.63, 3.0, 15.06], [-9.86, 1.0, 15.77], [-7.4, 3.0, 17.2], [-8.63, 1.0, 17.91], [-6.17, 3.0, 6.52], [-7.4, 1.0, 7.23], [-4.93, 3.0, 8.65], [-6.17, 1.0, 9.37], [-6.17, 3.0, 10.79], [-7.4, 1.0, 11.5], [-4.93, 3.0, 12.93], [-6.17, 1.0, 13.64], [-6.17, 3.0, 15.06], [-7.4, 1.0, 15.77], [-4.93, 3.0, 17.2], [-6.17, 1.0, 17.91], [-3.7, 3.0, 6.52], [-4.93, 1.0, 7.23], [-2.47, 3.0, 8.65], [-3.7, 1.0, 9.37], [-3.7, 3.0, 10.79], [-4.93, 1.0, 11.5], [-2.47, 3.0, 12.93], [-3.7, 1.0, 13.64], [-3.7, 3.0, 15.06], [-4.93, 1.0, 15.77], [-2.47, 3.0, 17.2], [-3.7, 1.0, 17.91], [-1.23, 3.0, 6.52], [-2.47, 1.0, 7.23], [-0.0, 3.0, 8.65], [-1.23, 1.0, 9.37], [-1.23, 3.0, 10.79], [-2.47, 1.0, 11.5], [-0.0, 3.0, 12.93], [-1.23, 1.0, 13.64], [-1.23, 3.0, 15.06], [-2.47, 1.0, 15.77], [-0.0, 3.0, 17.2], [-1.23, 1.0, 17.91], [-11.1, 3.0, 6.52], [-12.33, 1.0, 7.23], [-9.86, 3.0, 8.65], [-11.1, 1.0, 9.37], [-11.1, 3.0, 10.79], [-12.33, 1.0, 11.5], [-9.86, 3.0, 12.93], [-11.1, 1.0, 13.64], [-11.1, 3.0, 15.06], [-12.33, 1.0, 15.77], [-9.86, 3.0, 17.2], [-11.1, 1.0, 17.91], [-4.93, 3.0, 31.88], [-6.98, 1.01, 30.81], [-9.03, 3.01, 29.61], [-6.98, 3.01, 28.43], [-9.03, 1.01, 27.23], [-6.97, 3.0, 26.11], [-4.92, 3.01, 24.97], [-6.99, 1.01, 23.81], [-9.04, 3.01, 22.63], [-6.99, 3.01, 21.42], [-9.02, 1.01, 20.38], [-6.44, 3.0, 19.07], [-0.82, 3.0, 31.88], [-2.87, 1.01, 30.81], [-4.92, 3.01, 29.61], [-2.87, 3.01, 28.43], [-4.92, 1.01, 27.23], [-2.86, 3.0, 26.11], [-0.81, 3.01, 24.97], [-2.85, 1.01, 23.81], [-4.92, 3.01, 22.67], [-2.85, 3.01, 21.41], [-4.92, 1.0, 20.6], [-3.42, 3.01, 19.07], [-9.04, 3.0, 31.88], [-11.09, 1.01, 30.81], [-0.81, 3.01, 29.61], [-11.09, 3.01, 28.43], [-0.81, 1.01, 27.23], [-11.09, 3.0, 26.11], [-9.03, 3.01, 24.97], [-11.09, 1.01, 23.8], [-0.8, 3.01, 22.63], [-11.08, 3.01, 21.4], [-0.81, 1.01, 20.37], [-11.09, 3.0, 19.05]], "relaxed_positions_A": [[-8.63, 3.0, 6.52], [-9.86, 1.0, 7.23], [-7.4, 3.0, 8.65], [-8.63, 1.0, 9.37], [-8.63, 3.0, 10.79], [-9.86, 1.0, 11.5], [-7.39, 3.0, 12.92], [-8.63, 1.0, 13.63], [-8.65, 3.0, 15.03], [-9.9, 1.0, 15.76], [-7.47, 3.0, 17.1], [-8.61, 1.0, 17.72], [-6.17, 3.0, 6.52], [-7.4, 1.0, 7.23], [-4.93, 3.0, 8.65], [-6.17, 1.0, 9.37], [-6.17, 3.0, 10.79], [-7.4, 1.0, 11.5], [-4.93, 3.0, 12.92], [-6.15, 1.0, 13.64], [-6.13, 3.0, 15.08], [-7.37, 1.0, 15.71], [-4.93, 3.0, 17.33], [-6.24, 1.0, 17.98], [-3.7, 3.0, 6.52], [-4.93, 1.0, 7.23], [-2.47, 3.0, 8.65], [-3.7, 1.0, 9.37], [-3.7, 3.0, 10.79], [-4.93, 1.0, 11.5], [-2.47, 3.0, 12.92], [-3.71, 1.0, 13.64], [-3.73, 3.0, 15.08], [-4.93, 1.0, 15.87], [-2.39, 3.0, 17.1], [-3.62, 1.0, 17.98], [-1.23, 3.0, 6.52], [-2.47, 1.0, 7.23], [0.0, 3.0, 8.65], [-1.23, 1.0, 9.37], [-1.23, 3.0, 10.79], [-2.47, 1.0, 11.5], [0.0, 3.0, 12.91], [-1.23, 1.0, 13.63], [-1.21, 3.0, 15.02], [-2.49, 1.0, 15.71], [-0.01, 3.0, 17.2], [-1.25, 1.0, 17.73], [-11.1, 3.0, 6.52], [-12.33, 1.0, 7.23], [-9.86, 3.0, 8.65], [-11.1, 1.0, 9.37], [-11.1, 3.0, 10.79], [-12.33, 1.0, 11.5], [-9.87, 3.0, 12.91], [-11.1, 1.0, 13.62], [-11.1, 3.0, 15.05], [-12.3, 1.0, 15.76], [-9.85, 3.0, 17.2], [-11.1, 1.0, 18.02], [-4.92, 3.0, 31.92], [-6.98, 1.0, 30.85], [-9.03, 3.01, 29.65], [-6.97, 3.01, 28.47], [-9.03, 1.01, 27.27], [-6.97, 3.0, 26.16], [-4.92, 3.01, 25.01], [-6.98, 1.01, 23.87], [-9.03, 3.01, 22.69], [-6.99, 3.01, 21.53], [-9.02, 1.01, 20.53], [-6.66, 3.0, 19.19], [-0.81, 3.0, 31.92], [-2.86, 1.0, 30.85], [-4.92, 3.01, 29.65], [-2.86, 3.01, 28.47], [-4.92, 1.01, 27.27], [-2.86, 3.0, 26.16], [-0.81, 3.01, 25.01], [-2.85, 1.01, 23.87], [-4.92, 3.01, 22.71], [-2.85, 3.01, 21.52], [-4.92, 1.0, 20.61], [-3.19, 3.0, 19.18], [-9.03, 3.0, 31.92], [-11.09, 1.0, 30.85], [-0.81, 3.01, 29.65], [-11.08, 3.01, 28.47], [-0.81, 1.01, 27.27], [-11.08, 3.0, 26.16], [-9.03, 3.01, 25.01], [-11.08, 1.01, 23.86], [-0.81, 3.01, 22.69], [-11.09, 3.01, 21.54], [-0.81, 1.01, 20.53], [-11.09, 3.0, 19.2]], "largest_force_eV_per_A": 0.075}, "run_times": ["structure search with the learned potential PET-MAD and D3 (96 atoms): 104 s on 16 vCPUs (AMD EPYC).", "r²SCAN+rVV10 relaxation of a slab in our DFT code, 3 runs (36 to 96 atoms): 49 to 694 s each on 16 vCPUs (AMD EPYC, Intel Xeon).", "r²SCAN+rVV10 single point of a slab in our DFT code (96 atoms): 485 s on 60 vCPUs (Intel Xeon).", "r²SCAN+rVV10 single point of a slab in our DFT code, 2 runs (36 to 60 atoms): 26 to 272 s each on 16 vCPUs (AMD EPYC)."]}